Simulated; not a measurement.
{"formula": "Rh5Zn6", "space_group": "Immm", "property": "electric field gradients and quadrupole couplings", "method": {"name": "r²SCAN", "program": "dft", "known_error": "In our tests on 74 crystals, 83 quadrupole couplings of various elements lay typically 10% from the measured ones, and within 25% four times in five, though small ones can be far off."}, "notes": ["The gradients are for atoms at rest. Vzz is the tensor's principal value of largest size. A coupling is the size of eQVzz/h, for the isotope's tabulated quadrupole moment Q (Stone, IAEA, INDC(NDS)-0833, 2021). A site's number counts its element's sites in the structure's order."], "caution": "Some of these results are doubtful; see the notes after them.", "values": {"sites": {"Rh1": {"Vzz_1e21_V_per_m2": 1.86, "asymmetry": 0.81}, "Rh2": {"Vzz_1e21_V_per_m2": 1.95, "asymmetry": 0.61}, "Rh3": {"Vzz_1e21_V_per_m2": -0.86, "asymmetry": 0.48}, "Zn1": {"Vzz_1e21_V_per_m2": 4.12, "asymmetry": 0.64, "Vzz_axis": "along a", "isotope": "67Zn", "quadrupole_coupling_size_MHz": 12.2, "highest_NQR_line_MHz": 3.41}, "Zn2": {"Vzz_1e21_V_per_m2": 3.66, "asymmetry": 0.04, "Vzz_axis": "towards a neighbouring Rh", "isotope": "67Zn", "quadrupole_coupling_size_MHz": 10.8, "highest_NQR_line_MHz": 3.24}}}, "structure": {"cell": {"a": 4.193, "b": 5.917, "c": 12.497}, "sites": [["Rh", "2a", 0, 0, 0], ["Rh", "4i", 0, 0, 0.3287], ["Rh", "4j", 0.5, 0, 0.1634], ["Zn", "4h", 0, 0.2336, 0.5], ["Zn", "8l", 0, 0.2601, 0.1606]], "relaxed_in": "r²SCAN", "starting_structure": "a calculated one from the Alexandria database"}, "ground_state": {"method": "r²SCAN", "program": "dft", "energy_above_hull_meV_per_atom": 67, "magnetic_order": "none"}, "notes_on_the_results": {"notes": ["At Rh1, Rh2 and Rh3, a coarser mesh of k-points may change the gradient by up to a quarter, or by 0.04 × 10²¹ V/m² where it is small.", "Where the asymmetry is near 1, Vzz's sign and axis say little."]}, "run_times": {"this_property": ["r²SCAN single point with electric field gradients (11 atoms, 1,125 k-points): 12 s on 16 vCPUs (AMD EPYC).", "r²SCAN single point with electric field gradients (11 atoms, 560 k-points): 41 s on 4 vCPUs (Intel Xeon).", "Together these used 5.9 vCPU-minutes."]}}